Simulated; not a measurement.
{"formula": "VCoIr2", "space_group": "P4/mmm", "property": "optical response and colour of a metal", "method": {"name": "r²SCAN", "program": "dft", "known_error": "In our tests on 21 metals, its reflectance near 633 nm missed the measured one by 4 percentage points in the median, but by 19 to 28 in copper, TiN and AuAl₂, and in an earlier test by 38 in VN."}, "notes": ["The spectrum is that of independent particles, without local fields or spin–orbit coupling. The free electrons' damping isn't calculated, but taken as 0.1 eV. The transitions between bands are smeared by 0.1 eV, and their lifetimes, which would smooth peaks and dips, are left out.", "A reflectance is a flat surface's at normal incidence, and the colour is that of its mirror reflection in daylight. They and ε are means over polarisations. The film is free-standing and has that mean ε, and the sunlight is AM1.5G. The sphere is far smaller than the wavelength, and a value for a range is a mean over photon energy.", "These are the figures of the magnetic order that is given, and can change much with that order. The plasma energy and colour can be far off if the moments are false.", "The lowest plasmon is taken as the first energy at which ε₁ rises through zero with an ε₂ under 2, or under 5 if that zero is sharp.", "The remaining notes are on the crystal's structure and ground state.", "r²SCAN puts the magnetic metals Cr, Fe and Co too low in energy beside many of their compounds, so one that has been made can seem unstable, most of all where that element is among its competing phases.", "r²SCAN can give a metal moments that are too large, or that the real one lacks, and can choose the wrong order."], "values": {"unscreened_plasma_energy_of_free_electrons_eV": 4.18, "polarisation_of_plasmon_and_onset": "none, as they are those of the mean ε", "lowest_plasmon_eV": null, "interband_onset_eV": null, "reflectance_percent": {"450 nm": 69, "550 nm": 68, "633 nm": 68, "650 nm": 68}, "permittivity_at_633_nm": {"ε1": -4.8, "ε2": 48}, "interband_ε2": {"0.5 eV": 80, "0.75 eV": 75, "1 eV": 69, "1.25 eV": 76, "1.5 eV": 58, "2 eV": 46, "3 eV": 28, "5 eV": 8.4}, "plasmonic_quality_−ε1/ε2_at_633_nm": 0.1, "colour_CIELAB": {"L*": 86, "a*": 0, "b*": -1, "C*": 1}, "sunlight_absorbed_by_an_opaque_piece_percent": 31, "daylight_through_a_10_nm_film_percent": 8, "width_of_hyperbolic_range_eV": 0.0, "absorption_of_a_small_sphere_in_water_um2_per_um3": {"400 to 700 nm": 6.7, "700 to 1350 nm": 2.2}, "mean_interband_ε2_from_800_to_2500_nm": 71}, "structure": {"cell": {"a": 3.788, "c": 3.61}, "sites": [["V", "1a", 0, 0, 0], ["Co", "1c", 0.5, 0.5, 0], ["Ir", "2e", 0, 0.5, 0.5]], "relaxed_in": "r²SCAN", "starting_structure": "a calculated one from the Alexandria database"}, "ground_state": {"method": "r²SCAN", "program": "dft", "energy_above_hull_meV_per_atom": 44, "magnetic_order": "antiferromagnetic"}, "notes_on_the_results": {"notes": ["The mean ε₁ first rises through zero at 0.48 eV, but with an ε₂ of 96 that is too damped to count as a plasmon. The mean ε has no plasmon up to 24 eV.", "The mean ε₂ of the transitions between bands is already over 1 at 0.3 eV, the lowest energy that is looked at, so no onset is given.", "At 633 nm, depending on the polarisation, it reflects 69% across c and 67% along c, a contrast of 2 points.", "The absorption of a small sphere of it in water has no strong, clear peak between 0.5 and 5 eV, but rises to 53 μm² per μm³ by 5 eV. The sphere's plasmon needs ε₁ near −3.5 and a small ε₂.", "From 1.21 eV to 1.57 eV, ε₁ is negative for one polarisation and positive for another, and that is the widest of several such stretches. But to count as hyperbolic it has to be larger in size than ε₂ in both, and no such range is 0.05 eV wide. Within that stretch it comes nearest at 1.32 eV, where ε is 10 + 76i across c and −8.4 + 64i along c."]}, "run_times": {"this_property": ["r²SCAN single point with independent-particle optics (8 atoms, 882 k-points, 441-point k-mesh for the optics, 140 bands, k·p interpolation between the k-points, spin-polarised): 2.5 min on 4 vCPUs (AMD EPYC)."]}}